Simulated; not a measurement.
{"series": "CHCHCHCHCHO* → CHCHCHCCHO* + H*, on the clean faces of conductors", "what_changes": "the face", "about": "These values are gathered from the members' own records, and the series may have further members that aren't given here. A pair of members is compared in the methods that have both. The methods disagree on it if two put it in opposite orders, each by more than any stated margin, and it's otherwise too close to tell if one is within that margin. Signs are counted likewise. A percentage is null where the mean size is within the margin. Agreement between methods doesn't show that they're right.", "quantities": [{"quantity": "the reaction's energy, in eV", "methods_and_checks": ["Plane-wave PAW DFT. rev-vdW-DF2 made the structures and vibrations, from starts that learned potentials proposed, and r²SCAN+rVV10, optB88-vdW and RPBE are single points on those structures. optB88-vdW is close kin to rev-vdW-DF2, so their agreement shows little, and RPBE has no dispersion, so it binds large fragments too weakly. A star marks what is adsorbed. Each fragment is alone in its cell on a clean face, where a film that grows is crowded and rough. Energies are electronic, with no zero-point energy unless they say so. Against 9 binding energies of H, O and small molecules on Ru, Rh and Ir, derived from measurements, the mean absolute error was 0.33 eV (29% of the mean size) in rev-vdW-DF2, 0.49 (43%) in r²SCAN+rVV10, 0.33 (29%) in optB88-vdW and 0.29 (25%) in RPBE. In rev-vdW-DF2, all of them were too strong. RPBE's error is mostly that of NH₃ and two alkanes, which it binds too weakly or not at all. In rev-vdW-DF2, 7 differences between them of over 0.2 eV (0.61 on average) were 25% off, and 100% had the right sign. So rev-vdW-DF2 missed our pass mark (0.2 eV and 25%, with differences under 50% off and 85% right in sign). Trends between faces are barely tested. No measured case had a halogen, a precursor or a large ligand, or was on Mo or a compound."], "members": [{"member": "Cu(111)", "rev-vdW-DF2": 0.5, "r²SCAN+rVV10": 0.52, "optB88-vdW": 0.5, "RPBE": 0.37}, {"member": "Ir(111)", "rev-vdW-DF2": -0.2, "r²SCAN+rVV10": -0.26, "optB88-vdW": -0.19, "RPBE": -0.27}], "agreement": {"margin": 0.05, "all methods but RPBE": {"on_each_member's_sign": {"agree": 2, "disagree": 0}, "on_each_pair's_order": {"agree": 1, "disagree": 0}}, "all methods": {"on_each_member's_sign": {"agree": 2, "disagree": 0}, "on_each_pair's_order": {"agree": 1, "disagree": 0}}, "r²SCAN+rVV10 against rev-vdW-DF2": {"on_each_member's_sign": {"agree": 2, "disagree": 0}, "on_each_pair's_order": {"agree": 1, "disagree": 0}, "mean_difference": -0.02, "mean_absolute_difference_as_percent_of_the_mean_size": 11.4, "mean_absolute_difference_in_changes_between_members_as_percent_of_their_mean_size": 11.4}, "optB88-vdW against rev-vdW-DF2": {"on_each_member's_sign": {"agree": 2, "disagree": 0}, "on_each_pair's_order": {"agree": 1, "disagree": 0}, "mean_difference": 0.005, "mean_absolute_difference_as_percent_of_the_mean_size": 1.4, "mean_absolute_difference_in_changes_between_members_as_percent_of_their_mean_size": 1.4}, "RPBE against rev-vdW-DF2": {"on_each_member's_sign": {"agree": 2, "disagree": 0}, "on_each_pair's_order": {"agree": 1, "disagree": 0}, "mean_difference": -0.1, "mean_absolute_difference_as_percent_of_the_mean_size": 28.6, "mean_absolute_difference_in_changes_between_members_as_percent_of_their_mean_size": 8.6}}}, {"quantity": "the barrier, as the rise from the reactants to the highest of them, the top and the products, in eV", "methods_and_checks": ["Plane-wave PAW DFT. rev-vdW-DF2 made the structures and vibrations, from starts that learned potentials proposed, and r²SCAN+rVV10, optB88-vdW and RPBE are single points on those structures. optB88-vdW is close kin to rev-vdW-DF2, so their agreement shows little, and RPBE has no dispersion, so it binds large fragments too weakly. A star marks what is adsorbed. Each fragment is alone in its cell on a clean face, where a film that grows is crowded and rough. Energies are electronic, with no zero-point energy unless they say so. Against 15 barriers of small molecules on Ru, Rh, Ir and NiAl, derived from measurements (three are those of functionals that match molecular beams, one of them RPBE), the mean absolute error was 0.41 eV (46% of the mean size) in rev-vdW-DF2, 0.50 (55%) in r²SCAN+rVV10, 0.35 (39%) in optB88-vdW and 0.16 (18%) in RPBE. On average rev-vdW-DF2 put the 7 from the gas 0.56 eV (77%) too low, the 5 splittings on the surface 0.29 eV (31%) too low and the 3 recombinations 0.28 eV (22%) too high. In rev-vdW-DF2, 29 differences between them of over 0.2 eV (0.87 on average) were 58% off, and 86% had the right sign. So rev-vdW-DF2 missed our pass mark (0.2 eV and 25%, with differences under 50% off and 85% right in sign). RPBE met it. Trends between faces are barely tested. No measured case had a halogen, a precursor or a large ligand, or was on Mo or a silicide."], "members": [{"member": "Cu(111)", "rev-vdW-DF2": 1.12, "r²SCAN+rVV10": 1.24, "optB88-vdW": 1.12, "RPBE": 0.97}, {"member": "Ir(111)", "rev-vdW-DF2": 0.53, "r²SCAN+rVV10": 0.44, "optB88-vdW": 0.63, "RPBE": 0.54}], "agreement": {"margin": 0.05, "all methods but RPBE": {"on_each_member's_sign": {"agree": 2, "disagree": 0}, "on_each_pair's_order": {"agree": 1, "disagree": 0}}, "all methods": {"on_each_member's_sign": {"agree": 2, "disagree": 0}, "on_each_pair's_order": {"agree": 1, "disagree": 0}}, "r²SCAN+rVV10 against rev-vdW-DF2": {"on_each_member's_sign": {"agree": 2, "disagree": 0}, "on_each_pair's_order": {"agree": 1, "disagree": 0}, "mean_difference": 0.015, "mean_absolute_difference_as_percent_of_the_mean_size": 12.7, "mean_absolute_difference_in_changes_between_members_as_percent_of_their_mean_size": 35.6}, "optB88-vdW against rev-vdW-DF2": {"on_each_member's_sign": {"agree": 2, "disagree": 0}, "on_each_pair's_order": {"agree": 1, "disagree": 0}, "mean_difference": 0.05, "mean_absolute_difference_as_percent_of_the_mean_size": 6.1, "mean_absolute_difference_in_changes_between_members_as_percent_of_their_mean_size": 16.9}, "RPBE against rev-vdW-DF2": {"on_each_member's_sign": {"agree": 2, "disagree": 0}, "on_each_pair's_order": {"agree": 1, "disagree": 0}, "mean_difference": -0.07, "mean_absolute_difference_as_percent_of_the_mean_size": 9.7, "mean_absolute_difference_in_changes_between_members_as_percent_of_their_mean_size": 27.1}}}]}